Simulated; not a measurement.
{"property": "how strain changes a point defect's energies", "host": "bcc Mo", "formula": "Mo", "defect": "W on a site of Mo", "symbol": "W_Mo", "method": "Plane-wave PAW DFT, in a supercell of 128 sites with 6×6×6 k-points, Methfessel–Paxton smearing of 0.2 eV and the defect's own symmetry, at 0 K and without vibrations, dispersion or spin–orbit coupling. It started on that site and was rattled and relaxed, and no other site was searched. PBEsol relaxed the atoms to 0.005 eV/Å without strain, and to 0.01 at each strain of the series. r²SCAN and RPBE each moved the atoms again, without strain. Each method has its own lattice and elastic constants, and its cutoff's middle is 390 eV in PBEsol, 450 eV in r²SCAN and 390 eV in RPBE. Each relaxed cell was searched for lower electronic states of that symmetry. A strained one starts from the unstrained structure and magnetic order, so another form may come lower under strain. Dipoles come from the stress less the perfect supercell's, averaged over the defect's own symmetry.", "known_error": "On about 4×4×4 k-points the main method (PBEsol, or RPBE in Fe, Co and Ni) missed 63 measured volumes of solutes and vacancies in elemental metals by just over 25% of their mean size on average, with every clear sign right, which narrowly fails a mark that was set beforehand. It was worst in iron and for both vacancies that were checked, whose contractions came out about twice the measured ones. No compound was checked. The series' departures from straight lines depend on the k-mesh, and are unsure.", "definitions": "Strain and stress are positive in tension. The conventional cell's a lies along x and its b in the plane of x and y, and tensors are listed as xx, yy, zz, yz, xz and xy. The elastic dipole is minus the formation energy's slope in the strain, with the atoms' chemical potentials fixed. The relaxation volume is that energy's slope in the pressure, where 1 Å³ is 6.24 meV/GPa. It's the crystal's change of volume at a fixed number of sites. An atom's listed neighbours are only its nearest, and may leave out bonds that are over about a tenth longer. Under biaxial strain the crystal is a film on the named plane with a free face, and under uniaxial stress a bar along the named direction with free sides, both by linear elasticity.", "notes": [], "host_crystal": {"space_group": "Im-3m", "a_b_c_Å": {"PBEsol": [3.13, 3.13, 3.13], "r²SCAN": [3.151, 3.151, 3.151], "RPBE": [3.175, 3.175, 3.175]}, "volume_per_atom_Å3": {"PBEsol": 15.33, "r²SCAN": 15.64, "RPBE": 16.0}, "bulk_modulus_GPa": {"PBEsol": 280, "r²SCAN": 272, "RPBE": 249}, "elastic_constants_in_PBEsol_GPa": {"C11": 498, "C12": 171, "C44": 106}}, "structure_in_PBEsol": {"point_group_within_0.04_Å": "m-3m", "in_words": "One W has 8 Mo at 2.71 Å, and lies on a site of Mo, which in the perfect crystal has 8 neighbours at a mean 2.71 Å.", "nearest_atoms_Å": ["W 0.00 0.00 0.00", "Mo 1.57 1.57 -1.57", "Mo -1.57 -1.57 1.57", "Mo -1.57 -1.57 -1.57", "Mo -1.57 1.57 -1.57", "Mo 1.57 1.57 1.57", "Mo 1.57 -1.57 -1.57", "Mo 1.57 -1.57 1.57", "Mo -1.57 1.57 1.57"]}, "Bader_charges_and_volumes_in_PBEsol": "W -0.13 e and 16.4 Å³", "elastic_dipole_eV": {"PBEsol": [0.7, 0.7, 0.7, 0.0, 0.0, 0.0], "r²SCAN": [0.5, 0.5, 0.5, 0.0, 0.0, 0.0], "RPBE": [0.5, 0.5, 0.5, 0.0, 0.0, 0.0]}, "relaxation_volume_Å3": {"PBEsol": 0.4, "r²SCAN": 0.3, "RPBE": 0.3}, "slopes_of_the_formation_energy": {"meV_per_%_of_biaxial_strain": {"(1 1 0)": {"PBEsol": -7, "r²SCAN": -5, "RPBE": -6}}, "meV_per_%_of_strain_under_uniaxial_stress": {"[1 0 0]": {"PBEsol": -3, "r²SCAN": -2, "RPBE": -3}}}, "agreement_of_the_methods": "Each of the defect's volumes and slopes has 3 methods. All are close to zero in every method.", "series_in_PBEsol": {"hydrostatic_pressure": {"volume_change_%": [-1.5, 0.0, 1.5], "pressure_GPa": [4.34, 0.0, -4.06], "defect": {"change_in_formation_energy_meV": [11, 0, -9], "mean_distance_from_W_to_its_8_nearest_Mo_Å": [2.699, 2.713, 2.726]}}, "biaxial_strain_on_(1 1 0)": {"strain_%": [-2.0, -1.0, 0.0, 1.0, 2.0], "stress_GPa": [-10.17, -4.84, 0.0, 4.36, 8.28], "volume_change_per_unit_strain": 1.09, "defect": {"change_in_formation_energy_meV": [21, 9, 0, -6, -8], "mean_distance_from_W_to_its_8_nearest_Mo_Å": [2.694, 2.704, 2.713, 2.723, 2.732]}}, "uniaxial_stress_along_[1 0 0]": {"strain_%": [-1.0, 0.0, 1.0], "stress_GPa": [-4.2, 0.0, 4.0], "volume_change_per_unit_strain": 0.49, "defect": {"change_in_formation_energy_meV": [4, 0, -3], "mean_distance_from_W_to_its_8_nearest_Mo_Å": [2.708, 2.713, 2.717]}}}, "run_times": ["PBEsol relaxation, in the DFT code (128 atoms): 65 s on 32 vCPUs (AMD EPYC).", "PBEsol relaxation and search for lower states of the perfect supercell, in the DFT code (128 atoms): 113 s on 32 vCPUs (AMD EPYC).", "PBEsol relaxation and search for lower states, in the DFT code (128 atoms): 920 s on 32 vCPUs (AMD EPYC).", "PBEsol relaxations and searches for lower states under strain of the perfect supercell, in the DFT code, 3 runs (128 atoms): 189 to 1,262 s each on 32 vCPUs (AMD EPYC).", "PBEsol relaxations and searches for lower states under strain, in the DFT code, 3 runs (128 atoms): 775 to 2,414 s each on 32 vCPUs (AMD EPYC).", "r²SCAN relaxation and search for lower states of the perfect supercell, in the DFT code (128 atoms): 97 s on 32 vCPUs (AMD EPYC).", "r²SCAN relaxation and search for lower states, in the DFT code (128 atoms): 347 s on 32 vCPUs (AMD EPYC).", "RPBE relaxation and search for lower states of the perfect supercell, in the DFT code (128 atoms): 63 s on 32 vCPUs (AMD EPYC).", "RPBE relaxation and search for lower states, in the DFT code (128 atoms): 211 s on 32 vCPUs (AMD EPYC)."]}